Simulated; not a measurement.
{"formula": "Nb4GaC2S", "space_group": "P-6m2", "property": "Bader charges", "method": {"name": "r²SCAN, with Bader's analysis of the density", "program": "our DFT code", "known_error": "In our tests on over 100 crystals, our DFT code's and VASP's mean charges of an element differed by 0.01 e in the median, and by about 0.3 e at most, in perchlorates, where our DFT code's match a calculation with all the electrons."}, "notes": ["Sites are numbered by element in the order of the structure's list, and are given only where an element's atoms differ by 0.05 e or more.", "A Bader charge is not an oxidation state: in a salt it's usually smaller, and in an alloy it also counts how the atoms share the space.", "Our own script averages the atoms' charges, and gives any maximum of the density on a bond between two like atoms of a non-metal or metalloid to those atoms.", "Electrons between the atoms, as in an electride, count as an atom's unless the density has a maximum there."], "values": {"mean_charges_e": {"Nb": 1.44, "Ga": -0.72, "C": -1.89, "S": -1.26}, "charges_of_unlike_sites_e": {"Nb1": 1.55, "Nb2": 1.32}, "mean_basin_volumes_Å3": {"Nb": 12.9, "Ga": 20.1, "C": 11.4, "S": 18.2}}, "structure": {"cell": {"a": 3.233, "c": 12.476}, "sites": [["Nb", "2g", 0, 0, 0.3562], ["Nb", "2h", "1/3", "2/3", 0.1707], ["Ga", "1a", 0, 0, 0], ["C", "2i", "2/3", "1/3", 0.2613], ["S", "1d", "1/3", "2/3", 0.5]], "relaxed_in": "r²SCAN", "starting_structure": "a calculated one from the Open Quantum Materials Database"}, "ground_state": {"method": "r²SCAN", "program": "our DFT code", "energy_above_hull_meV_per_atom": 16, "magnetic_order": "none"}, "run_times": {"this_property": ["Our DFT code, r²SCAN single point with Bader charges (8 atoms, 900 k-points): 28 s on 4 vCPUs (AMD EPYC)."]}}